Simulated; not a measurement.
{"formula": "Sr3BiO6", "space_group": "R-3", "property": "relaxed structure and formation energy", "method": {"name": "r²SCAN", "program": "dft", "known_error": "On oxides and halides in our tests, it missed measured formation enthalpies by 0.07 eV per atom and volumes by 1% on average. Its competing phases and elements may have used any of our builds. Put on one zero, their energies agreed within 0.13 meV per atom in nine of ten, but about one magnetic run in fifty ended in another state."}, "notes": ["A learned potential took the relaxation's first steps, and DFT finished it. No distortion of lower symmetry was looked for, except any that an order of spins or orbitals brings, so the crystal may be unstable against one.", "The values with spin–orbit coupling rest on a further run, with no atom moved and the spins started along c. All the others leave it out. In our tests on four compounds of Pb, formation energies lay 0.12 eV per atom below measured enthalpies on average without the coupling, and 0.03 below with it.", "The hull is built from a list of measured and predicted phases of these elements, in the same method. Most of those were relaxed by a learned potential and then loosely by DFT, which in a few left the potential's cell as it was.", "Without spin–orbit coupling, which lowers free atoms of Tl, Pb, Bi and Po, the cohesive energy is too high.", "The states at the Fermi level are averaged over about 0.1 eV.", "A label such as Bi1 counts that element's sites, in the structure's order.", "The formation energy is relative to fcc Sr (ferromagnetic in r²SCAN, unlike the real metal; the moments lower that metal by about 8 meV per Sr atom), rhombohedral Bi and O₂ molecules.", "Our list of phases has no other structure of this formula, so none was compared.", "r²SCAN can give a metal moments that are too large, or that the real one lacks, and can choose the wrong order."], "caution": "Some of these results are doubtful; see the notes after them.", "structure": {"cell": {"a": 10.123, "c": 11.816}, "sites": [["Sr", "18f", 0.0376, 0.2681, 0.2083], ["Bi", "3a", 0, 0, 0], ["Bi", "3b", 0, 0, 0.5], ["O", "18f", 0.0258, 0.1767, 0.8915], ["O", "18f", 0.0284, 0.191, 0.4066]], "relaxed_in": "r²SCAN", "before_relaxation": {"source": "a calculated one from the Alexandria database", "space_group": "R-3", "cell": {"a": 10.234, "c": 11.98}, "sites": [["Sr", "18f", 0.0375, 0.2672, 0.2085], ["Bi", "3a", 0, 0, 0], ["Bi", "3b", 0, 0, 0.5], ["O", "18f", 0.026, 0.1777, 0.8904], ["O", "18f", 0.0295, 0.1932, 0.4065]]}}, "values": {"formation_energy_eV_per_atom": -2.179, "energy_above_hull_meV_per_atom": 91, "cohesive_energy_eV_per_atom": 4.65, "band_gap_eV": 0.0, "states_at_fermi_level_per_eV_per_atom": 0.7, "unenhanced_sommerfeld_coefficient_mJ_per_K2_per_mol_of_atoms": 1.65, "density_g_per_cm3": 5.4, "volume_Å3_per_atom": 17.48, "magnetic_order": "ferromagnetic", "kind_of_order_is_decided_in_this_method": true, "net_moment_μB_per_formula_unit": 1.0, "formation_energy_with_spin_orbit_eV_per_atom": -2.132, "band_gap_with_spin_orbit_eV": 0.0, "states_at_fermi_level_with_spin_orbit_per_eV_per_atom": 0.7, "dimensions_of_bonding": 3, "is_polar": false, "nearest_neighbours_Å": {"Bi–O": 2.11, "Sr–O": 2.46}, "neighbours": {"Sr": "6 O at 2.46 to 2.62 Å", "Bi1": "6 O at 2.11 Å [BiO₆ octahedron, angles 87 to 93°]", "Bi2": "6 O at 2.12 Å [BiO₆ octahedron, angles 85 to 95°]", "O1": "1 Bi at 2.11 Å and 3 Sr (1 at 2.46, 1 at 2.52 and 1 at 2.54 Å)", "O2": "1 Bi at 2.12 Å and 3 Sr (1 at 2.46, 1 at 2.54 and 1 at 2.62 Å)"}, "shortest_distances_of_other_pairs_Å": {"Sr–Bi": 3.54, "Sr–Sr": 3.71}, "lowest_mixture_of_other_formulas": [{"formula": "Sr6Bi2O11", "space_group": "P1", "share_of_atoms": 0.475, "formation_energy_eV_per_atom": -2.376, "structure_is_by_analogy": true}, {"formula": "Sr4Bi2O9", "space_group": "P2_1/c", "share_of_atoms": 0.375, "formation_energy_eV_per_atom": -2.206, "structure_is_by_analogy": true}, {"formula": "SrO2", "space_group": "C2/c", "share_of_atoms": 0.15, "formation_energy_eV_per_atom": -2.097, "structure_is_from": "OQMD"}], "energy_above_that_mixture_meV_per_atom": 91}, "notes_on_the_results": {"notes": ["Through its 6 O, Sr shares edges with 4 Sr and 2 Bi, and corners with 4 Sr (Sr–O–Sr 114 to 121°) and 2 Bi. Through its 6 O, each Bi shares edges with 6 Sr, and corners with 6 Sr.", "The SrO₂ in the mixture lies 9 meV per atom below a measured form, which is in space group I4/mmm (COD 1010114).", "The relaxed crystal is itself among the listed phases, one from Alexandria.", "The crystal's carriers and moments are those of holes in its anions' p bands. A functional without exact exchange spreads such holes too far, and so can a hybrid on the same symmetric structure. A real crystal would probably trap them, on single anions or in bonds between two, and not be a magnetic metal."]}, "run_times": {"relaxation_and_ground_state": ["The learned potential PET-MAD, first guess at the structure, which DFT may not use (20 atoms): 9 s on 4 vCPUs (AMD EPYC).", "r²SCAN single point, 2 runs (20 atoms): 9 s (81 k-points, light settings) and 17 s (32 k-points, spin-polarised) on 4 vCPUs (AMD EPYC).", "r²SCAN single point, 14 runs: from 6 s (20 atoms, 81 k-points, spin-polarised, light settings) to 31 s (40 atoms, 54 k-points, spin-polarised, light settings) on 16 vCPUs (AMD EPYC), summing to 3.3 min.", "r²SCAN relaxation (20 atoms, 112 k-points, spin-polarised, 4 steps): 16 s on 16 vCPUs (AMD EPYC).", "r²SCAN single point (40 atoms, 50 k-points, spin-polarised, light settings): 2.2 min on 16 vCPUs (AMD EPYC).", "r²SCAN single point with band energies, 2 runs (20 atoms, 250 k-points, spin-polarised): 13 s (bands at 12 k-points) and 34 s (bands at 112 k-points) on 16 vCPUs (AMD EPYC).", "r²SCAN single point with density of states (20 atoms, 54 k-points, 432-point k-mesh for the density of states, spin-polarised): 21 s on 16 vCPUs (AMD EPYC).", "r²SCAN+SOC single point with density of states (20 atoms, 54 k-points, 432-point k-mesh for the density of states): 3.4 min on 16 vCPUs (AMD EPYC).", "Together these used 2.8 vCPU-hours."]}}